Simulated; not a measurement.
{"material": "amorphous Hf₈₀La₂₀ oxide", "family": "amorphous high-κ oxides", "design": {"base": "Hf", "second": "La", "second_percent": 20, "third": null, "third_percent": 0, "fourth": null, "fourth_percent": 0, "nitrogen": 0}, "nominal_atomic_percent": {"Hf": 27.59, "La": 6.9, "O": 65.52}, "method": "The learned potential PET-MAD-S 1.6 cooled 6 melts of about 100 atoms (starting temperature 4400 K) at 96 to 98 K/ps, with its pressure corrected to DFT's, to 45% of their starting temperature, and then to 300 K in a few ps. r²SCAN+rVV10 then relaxed each glass's atoms and volume at 0 K. Springs kept the hot anions from pairing. So fast a quench leaves more disorder than a real glass has, and the composition may really crystallise or unmix. VASP then calculated the cells in r²SCAN+rVV10 at one k-point, without spin. A cell counts as relaxed if no force is over 0.15 eV/Å. A learned potential proposes how the ions follow a strain or a field, and directions in which it slides are pinned. That can leave one cell's modulus a fifth too high. The moduli are Voigt's averages, an upper bound. Neighbours are counted within 1.32 times the cation's usual distance to its three nearest anions, and their means are over the cations. The mean bond length averages each kind of bond's median. The formation energy is from the elements' crystals and molecules, whose runs had their own cutoff and k-meshes, with no correction. The electrons' responses are plain r²SCAN's. The spectrum is of independent electrons on a finer mesh, with the empty bands raised by HSE06's shift. Tauc's line is fitted where α is 30,000 to 200,000 per cm, and no gap is given where it ends well below the cells' lowest transitions. The index is at 633 nm, from ε∞ in a finite field, with that spectrum's dispersion.", "check_against_measurements": {"summary": "Against measurements on dense films and bulk glasses of oxides and oxynitrides, this method's mean error, and its root-mean-square error in a change, were: density 1% low and 5% (45 cases); Young's modulus 18% low and 21% (29 cases); index 1% high and 3% (34 cases); dielectric constant κ 3% low and 37% (76 cases); Tauc gap 13% low and 23% (31 cases, and 1 with no value). Over amorphous materials of all sorts, they were 1% high and 2% for 50 bond lengths, and 1% high and 13% for 53 coordination numbers. No formation energy or thermal conductivity was compared.", "properties": {"density": {"bar": "met", "least_change_taken_as_resolved": "12%"}, "Young's modulus": {"bar": "missed, with an error in a change of 21% (23% among films), against a bar of 11% and 64% for predicting no change", "least_change_taken_as_resolved": "26%"}, "refractive index": {"bar": "missed, with an error in a change of 4.1% among films, against a bar of 3.5% and 19% for predicting no change", "least_change_taken_as_resolved": "7%"}, "dielectric constant κ": {"bar": "missed, with an error in a change of 37% (45% among films), against a bar of 15% and 90% for predicting no change", "least_change_taken_as_resolved": "57%"}, "Tauc gap": {"bar": "missed, with an error in a change of 23%, against a bar of 9% and 39% for predicting no change", "least_change_taken_as_resolved": "26%"}, "mean bond length": {"bar": "missed, with an error in a change of 2.7% among films, against a bar of 2% and 22% for predicting no change", "least_change_taken_as_resolved": "4%"}, "mean coordination number": {"bar": "missed, with an error in a change of 13% (15% among films), against a bar of 10% and 69% for predicting no change", "least_change_taken_as_resolved": "17%"}}}, "density_g_per_cm3": {"mean": 8.653, "standard_error": 0.141, "cells": 6}, "youngs_modulus_gpa": {"mean": 135.803, "standard_error": 6.617, "cells": 6}, "refractive_index": {"mean": 2.089, "standard_error": 0.011, "cells": 4}, "static_dielectric_constant": {"mean": 21.201, "standard_error": 0.581, "cells": 4}, "tauc_gap_ev": {"mean": 5.437, "standard_error": 0.041, "cells": 4}, "mean_coordination": {"mean": 6.553, "standard_error": 0.104, "cells": 6}, "mean_bond_length_angstrom": {"mean": 2.2, "standard_error": 0.008, "cells": 6}, "formation_energy_ev_per_atom": {"mean": -3.753, "standard_error": 0.009, "cells": 6}, "reuss_lower_bound_on_youngs_modulus_gpa": 127.584, "neighbours": {"Hf": {"O": {"number": 6.277, "median_distance_angstrom": 2.104}}, "La": {"O": {"number": 7.643, "median_distance_angstrom": 2.512}}, "O": {"Hf": {"number": 2.638, "median_distance_angstrom": 2.104}, "La": {"number": 0.813, "median_distance_angstrom": 2.512}}}, "spectrum": {"note": "Near and below the gap it includes the defect states that so fast a quench leaves.", "photon_energy_ev": [4.4, 4.9, 5.4, 5.9, 6.4, 6.9, 7.4, 7.9, 8.4], "epsilon_2": [0.0, 0.0, 0.025, 0.316, 1.181, 2.699, 4.199, 5.0, 5.272]}, "notes_on_the_results": {"remarks": ["HSE06's highest filled and lowest empty levels at Γ, which may be a defect's, lie 5.35, 5.36, 5.27, 5.12 eV apart in the cells. It puts the six levels on each side of the gap 1.12 eV further apart, on average, than r²SCAN does.", "Tauc's line is fitted to the cells' mean r²SCAN spectrum of independent electrons, raised by that much, where α is 30,000 to 200,000 cm⁻¹. α first reaches 10,000 cm⁻¹ at 5.60 eV and 100,000 cm⁻¹ at 6.30 eV.", "The cells' own indices are 2.059, 2.086, 2.106, 2.104, and those cells' mean density is 8.833 g/cm³."]}, "run_times": ["melt and quench on the learned potential PET-MAD-S 1.6 (with VASP's single points, to correct its pressure), 6 runs (96 to 104 atoms): 5,005 to 9,698 s each on 4 vCPUs (AMD EPYC).", "r²SCAN+rVV10 relaxation in VASP, 6 runs (96 to 104 atoms): 592 to 2,139 s each on 16 vCPUs (AMD EPYC).", "r²SCAN response to a field in VASP, 4 runs (96 to 104 atoms): 1,315 to 3,222 s each on 16 vCPUs (AMD EPYC, Intel Xeon).", "r²SCAN+rVV10 force constants in VASP, 4 runs (96 to 104 atoms): 790 to 1,289 s each on 16 vCPUs (AMD EPYC, Intel Xeon).", "r²SCAN+rVV10 elastic constants in VASP, 6 runs (96 to 104 atoms): 1,539 to 2,116 s each on 16 vCPUs (AMD EPYC, Intel Xeon).", "HSE06 levels in VASP, 4 runs (96 to 104 atoms): 233 to 362 s each on 16 vCPUs (AMD EPYC, Intel Xeon).", "r²SCAN optical spectrum in VASP, 4 runs (96 to 104 atoms): 646 to 1,084 s each on 16 vCPUs (AMD EPYC, Intel Xeon)."]}